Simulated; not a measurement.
{"formula": "MnRh4Zn2Ge", "space_group": "P4/mmm", "property": "magnetic ground state among collinear orders", "method": {"name": "r²SCAN", "program": "dft", "known_error": "On metals of V to Ni other than oxides and halides in our tests, it told rightly whether a magnet has a net moment or is an antiferromagnet in 82 of 96, made strong magnets' net moments 14% too large on average, and gave moments to 13 of 22 that have no magnetic order. Its competing phases and elements may have used any of our builds. Put on one zero, their energies agreed within 0.13 meV per atom in nine of ten, but about one magnetic run in fifty ended in another state."}, "notes": ["The moments are spins alone, and a site's is that within a sphere whose radius is about 0.4 of its atom's shortest bond.", "Plain r²SCAN's moments in the antiferromagnetic metals that we tested were about right where the measured ones are large, but 1 to 2 μB too high where those are about 2 μB or less. Plain r²SCAN also gives moments, small or large, to many metals that have no magnetic order."], "caution": "Some of these results are doubtful; see the notes after them.", "values": {"magnetic_order": "antiferromagnetic", "kind_of_order_is_decided_in_this_method": true, "net_moment_μB_per_formula_unit": 0.0, "site_moments_μB": {"Mn": [3.94, -3.94], "Rh": [0.1, -0.1, 0.0]}, "list_of_orders": [{"order": "the ground state's order (spins opposed in half of the Mn–Mn pairs at 4.24 Å, all at 5.99 Å and none at 6.02 Å)", "energy_meV_per_magnetic_atom": -34}, {"order": "spins opposed in half of the Mn–Mn pairs at 4.24 Å, all at 5.99 Å and all at 6.02 Å", "energy_meV_per_magnetic_atom": -24}, {"order": "parallel spins", "energy_meV_per_magnetic_atom": 0}, {"order": "spins opposed in all of the Mn–Mn pairs at 4.24 Å, none at 5.99 Å and all at 6.02 Å", "energy_meV_per_magnetic_atom": 3.8}]}, "structure": {"cell": {"a": 4.232, "c": 6.03}, "sites": [["Mn", "1a", 0, 0, 0], ["Rh", "4i", 0, 0.5, 0.2586], ["Zn", "1b", 0, 0, 0.5], ["Zn", "1c", 0.5, 0.5, 0], ["Ge", "1d", 0.5, 0.5, 0.5]], "relaxed_in": "r²SCAN", "starting_structure": "a calculated one from the Open Quantum Materials Database"}, "ground_state": {"method": "r²SCAN", "program": "dft", "energy_above_hull_meV_per_atom": 10}, "notes_on_the_results": {"notes": ["By their coarse meshes of k-points, the list's energies can be several meV off.", "Spins are opposed in half of the Mn–Mn pairs at 4.23 Å and in all at 5.98 Å. The spins form alternating (100) layers, 4.2 Å apart.", "This is the lowest state found from six collinear starts. The list's distances and energies, per Mn, are from rougher runs with fewer k-points, on the structure relaxed from parallel spins. With the two compared states relaxed and with the full k-points, this state lies 20 meV per Mn below parallel spins. The list leaves out further states, from +10.2 up."]}}